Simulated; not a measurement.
{"formula": "Tl2CeBiSe4", "space_group": "P2/m", "property": "Bader charges", "method": {"name": "r²SCAN+rVV10, with Bader's analysis of the density", "program": "our DFT code", "known_error": "In our tests on over 100 crystals, our DFT code's and VASP's mean charges of an element differed by 0.01 e in the median, and by about 0.3 e at most, in perchlorates, where our DFT code's match a calculation with all the electrons."}, "notes": ["Sites are numbered by element in the order of the structure's list, and are given only where an element's atoms differ by 0.05 e or more.", "A Bader charge is not an oxidation state: in a salt it's usually smaller, and in an alloy it also counts how the atoms share the space.", "Our own script averages the atoms' charges, and gives any maximum of the density on a bond between two like atoms of a non-metal or metalloid to those atoms.", "The values leave out spin–orbit coupling.", "The remaining notes are on the crystal's structure and ground state.", "r²SCAN leaves the 4f electron of trivalent Ce at the Fermi level, which can make an insulator a metal. A partly filled 4f shell has several states in r²SCAN, and a calculation can end in one that is up to 0.1 eV per atom above the lowest.", "The ground state leaves out spin–orbit coupling, which may narrow or close its gap.", "Beside the open 4f shell of trivalent Ce, Eu or Yb, the gap in r²SCAN+rVV10 usually opens at the 4f levels, and was 4 to 8 times too narrow in our tests on five oxides.", "r²SCAN+rVV10 can choose the wrong magnetic order, or give one to a crystal that really has none."], "caution": "The crystal's structure or ground state is in some doubt; see the notes after the results.", "values": {"mean_charges_e": {"Tl": 0.56, "Ce": 1.78, "Bi": 1.16, "Se": -1.01}, "charges_of_unlike_sites_e": {"Se1": -1.07, "Se2": -0.96}, "mean_basin_volumes_Å3": {"Tl": 31.1, "Ce": 21.4, "Bi": 24.2, "Se": 33.6}}, "structure": {"cell": {"a": 7.432, "b": 4.292, "c": 7.986, "beta": 108.1}, "sites": [["Tl", "1a", 0, 0, 0], ["Tl", "1e", 0.5, 0.5, 0], ["Ce", "1f", 0, 0.5, 0.5], ["Bi", "1g", 0.5, 0, 0.5], ["Se", "2m", 0.2395, 0, 0.715], ["Se", "2n", 0.2626, 0.5, 0.2841]], "relaxed_in": "r²SCAN+rVV10", "starting_structure": "a calculated one from the Alexandria database"}, "ground_state": {"method": "r²SCAN+rVV10", "program": "our DFT code", "energy_above_hull_meV_per_atom": 4, "magnetic_order": "ferromagnetic", "kind_of_order_is_decided_in_this_method": false}, "notes_on_the_results": {"notes": ["The remaining notes are on the crystal's structure and ground state.", "The magnetic order is undecided, since the lowest states are too close to rank with confidence."]}, "run_times": {"this_property": ["Our DFT code, r²SCAN+rVV10 single point with Bader charges (8 atoms, 432 k-points, spin-polarised): 5.5 min on 16 vCPUs (Intel Xeon)."]}}